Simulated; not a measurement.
{"formula": "La2MnPd3Ge4", "space_group": "P-4m2", "property": "magnetic ground state among collinear orders", "method": {"name": "r²SCAN", "program": "dft", "known_error": "On metals of V to Ni other than oxides and halides in our tests, it told rightly whether a magnet has a net moment or is an antiferromagnet in 82 of 96, made strong magnets' net moments 14% too large on average, and gave moments to 13 of 22 that have no magnetic order. Its competing phases and elements may have used any of our builds. Put on one zero, their energies agreed within 0.13 meV per atom in nine of ten, but about one magnetic run in fifty ended in another state."}, "notes": ["The moments are spins alone, and a site's is that within a sphere whose radius is about 0.4 of its atom's shortest bond.", "A label such as Pd1 counts that element's sites, in the structure's order.", "Plain r²SCAN's moments in the antiferromagnetic metals that we tested were about right where the measured ones are large, but 1 to 2 μB too high where those are about 2 μB or less. Plain r²SCAN also gives moments, small or large, to many metals that have no magnetic order."], "caution": "Some of these results are doubtful; see the notes after them.", "structure": {"cell": {"a": 4.332, "c": 10.462}, "sites": [["La", "2g", 0, 0.5, 0.2547], ["Mn", "1a", 0, 0, 0], ["Pd", "1b", 0.5, 0.5, 0], ["Pd", "2g", 0, 0.5, 0.6241], ["Ge", "1c", 0.5, 0.5, 0.5], ["Ge", "1d", 0, 0, 0.5], ["Ge", "2g", 0, 0.5, 0.865]], "relaxed_in": "r²SCAN", "starting_structure": "a calculated one from the Alexandria database"}, "values": {"magnetic_order": "antiferromagnetic", "kind_of_order_is_decided_in_this_method": true, "net_moment_μB_per_formula_unit": 0.0, "site_moments_μB": {"Mn": [3.88, -3.88], "Pd1": [0.05, -0.05], "Ge3": [0.08, -0.08]}, "list_of_orders": [{"order": "the ground state's order (spins opposed in none of the Mn–Mn pairs at 4.33 Å and all at 10.46 Å)", "energy_meV_per_magnetic_atom": -15.1}, {"order": "parallel spins", "energy_meV_per_magnetic_atom": 0}, {"order": "spins opposed in half of the Mn–Mn pairs at 4.33 Å and none at 10.46 Å", "energy_meV_per_magnetic_atom": 5.9}, {"order": "spins opposed in half of the Mn–Mn pairs at 4.33 Å and all at 10.46 Å", "energy_meV_per_magnetic_atom": 8.7}, {"order": "spins opposed in all of the Mn–Mn pairs at 4.33 Å and none at 10.46 Å", "energy_meV_per_magnetic_atom": 76}]}, "ground_state": {"method": "r²SCAN", "program": "dft", "energy_above_hull_meV_per_atom": 19}, "notes_on_the_results": {"notes": ["By their coarse meshes of k-points, the list's energies can be several meV off.", "Spins are parallel out to 9.69 Å, and opposed in all of the Mn–Mn pairs at 10.46 Å and in all at 11.32 Å. The spins form alternating (001) layers, 10.5 Å apart.", "This is the lowest state found from six collinear starts. The list's distances and energies, per Mn, are from rougher runs with fewer k-points, on the structure relaxed from parallel spins. With the full k-points, and relaxed only where that promised a gain, this state lies 12.3 meV per Mn below parallel spins. Relaxing this order promised next to no gain, so its structure is the one to which the parallel start relaxed. The list leaves out further states, from +83 up."]}}